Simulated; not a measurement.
{"formula": "PaOTeBr", "space_group": "R3m", "property": "relaxed structure and formation energy", "method": {"name": "r²SCAN+rVV10", "program": "dft", "known_error": "On compounds of Pa to Cm in our tests, with or without rVV10, it missed over 50 measured formation enthalpies by 0.07 to 0.08 eV per atom and 147 volumes by 2.2% on average. Its competing phases and elements may have used any of our builds. Put on one zero, their energies agreed within 0.13 meV per atom in nine of ten, but about one magnetic run in fifty ended in another state."}, "notes": ["A learned potential took the relaxation's first steps, and DFT finished it. No distortion of lower symmetry was looked for, except any that an order of spins or orbitals brings, so the crystal may be unstable against one.", "The values with spin–orbit coupling rest on a further run, with no atom moved. All the others leave it out. With Pa to Cm we haven't tested the coupling's effect on the formation energy against measurement, and it can differ much between functionals and between programs.", "The hull is built from a list of measured and predicted phases of these elements, in the same method. Most of those were relaxed by a learned potential and then loosely by DFT, which in a few left the potential's cell as it was.", "In our tests the cohesive energies of Th to Cm missed by up to 1 eV per atom.", "Our list of phases has no other structure of this formula, so none was compared.", "Few compounds of Pa have been made, so a missing competing phase is likelier than usual.", "Protactinium has no stable isotope, so this crystal is radioactive.", "Its two gaps alone don't show whether spin–orbit coupling has inverted the bands.", "Where empty 5f levels set the gap, that in r²SCAN+rVV10 can be far narrower than a hybrid functional's, and we haven't tested it against measurement.", "With spin–orbit coupling a gap in r²SCAN+rVV10 is usually too narrow, unless the bands are inverted, so it needn't be nearer the real one than the gap without."], "caution": "Some of these results are doubtful; see the notes after them.", "structure": {"cell": {"a": 3.882, "c": 22.617}, "sites": [["Pa", "3a", 0, 0, 0], ["O", "3a", 0, 0, 0.3269], ["Te", "3a", 0, 0, 0.7615], ["Br", "3a", 0, 0, 0.5712]], "relaxed_in": "r²SCAN+rVV10", "before_relaxation": {"source": "a calculated one from the Alexandria database", "space_group": "R3m", "cell": {"a": 3.903, "c": 24.437}, "sites": [["Pa", "3a", 0, 0, 0], ["O", "3a", 0, 0, 0.3277], ["Te", "3a", 0, 0, 0.7555], ["Br", "3a", 0, 0, 0.5778]]}}, "values": {"formation_energy_eV_per_atom": -2.222, "energy_above_hull_meV_per_atom": 11, "cohesive_energy_eV_per_atom": 5.65, "band_gap_eV": 0.47, "gap_is_direct": false, "least_direct_gap_eV": 0.49, "density_g_per_cm3": 7.67, "volume_Å3_per_atom": 24.6, "magnetic_order": "none", "formation_energy_with_spin_orbit_eV_per_atom": -2.245, "band_gap_with_spin_orbit_eV": 0.36, "least_direct_gap_with_spin_orbit_eV": 0.4, "dimensions_of_bonding": 2, "is_polar": true, "nearest_neighbours_Å": {"Pa–O": 2.25, "O–Br": 3.01, "Pa–Te": 3.1}, "neighbours": {"Pa": "3 O at 2.25 Å, 3 Te at 3.10 Å and 3 Br at 3.11 Å [PaO₃Te₃Br₃ tricapped trigonal prism]", "O": "3 Pa at 2.25 Å", "Te": "3 Pa at 3.10 Å", "Br": "3 O at 3.01 Å and 3 Pa at 3.11 Å"}, "shortest_distances_of_other_pairs_Å": {"Pa–Pa": 3.88}, "lowest_mixture_of_other_formulas": [{"formula": "PaOBr2", "space_group": "R3m", "share_of_atoms": 0.5, "formation_energy_eV_per_atom": -2.555, "structure_is_from": "Alexandria"}, {"formula": "PaTe3", "space_group": "P2_1/m", "share_of_atoms": 0.25, "formation_energy_eV_per_atom": -0.881, "structure_is_by_analogy": true}, {"formula": "Pa2O4Te", "space_group": "R-3m", "share_of_atoms": 0.219, "formation_energy_eV_per_atom": -3.359, "structure_is_from": "Alexandria"}, {"formula": "Te", "share_of_atoms": 0.031}], "energy_above_that_mixture_meV_per_atom": 11}, "notes_on_the_results": {"notes": ["With a gap as narrow as this crystal's, r²SCAN+rVV10 can put the wrong valley lowest, as it does in Ge.", "Through its 3 O, 3 Te and 3 Br, Pa shares faces with 6 Pa.", "The strongest bonds, judged by their lengths, form layers, and the shortest contact between those is Te–Br at 3.93 Å.", "The formation energy is relative to tetragonal Pa, O₂ molecules, trigonal Te and solid Br₂.", "No moments survive from a start with parallel spins.", "The band gap is indirect, from Γ to a point near k = (0, 0.17, 0.15). The least direct gap lies at Γ. Here k is in the reciprocal axes of the conventional cell."]}, "run_times": {"relaxation_and_ground_state": ["The learned potential PET-MAD, first guess at the structure, which DFT may not use (4 atoms): 12 s on 4 vCPUs (AMD EPYC).", "r²SCAN+rVV10 single point, 3 runs (4 atoms): from 6 s (196 k-points) to 9 s (400 k-points) on 4 vCPUs (Intel Xeon), summing to 22 s.", "r²SCAN+rVV10 relaxation, 2 runs (4 atoms): 12 s (242 k-points, 6 steps) and 13 s (400 k-points, 2 steps) on 4 vCPUs (Intel Xeon).", "r²SCAN+rVV10 single point with band energies, 3 runs (4 atoms, 256 k-points): from 8 s (bands at 12 k-points) to 16 s (bands at 151 k-points) on 4 vCPUs (Intel Xeon), summing to 33 s.", "r²SCAN+rVV10+SOC single point with band energies (4 atoms, 196 k-points, bands at 10 k-points): 13 s on 4 vCPUs (Intel Xeon).", "r²SCAN+rVV10+SOC single point with band energies (4 atoms, 196 k-points, with a search for the band edges over many further k-points): 6 s on 16 vCPUs (AMD EPYC).", "Together these used 8.6 vCPU-minutes."]}}